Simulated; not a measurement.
{"formula": "Ba6Au3In", "space_group": "P2_1/m", "property": "vacancy", "of": {"defect": "In vacancy", "charge": 0}, "method": {"name": "r²SCAN supercell, relaxed in a fixed cell", "program": "dft", "known_error": "In 25 pure metals the vacancy's energy was 0.3 eV from the measured one on average and up to 1.1 eV off; no alloy or metallic compound was checked, and of magnetic compounds only two oxides, whose O vacancies were 0.3 and 0.9 eV too high."}, "notes": ["It is in a supercell of 60 atoms that repeats every 13.6 Å.", "Its cell was run without spin, so no moment was looked for.", "In the compound the chemical potential of In is at most its element's, and wherever it is lower, the vacancy costs less by as much.", "The values leave out spin–orbit coupling."], "values": {"formation_energy_with_its_atom_put_in_its_element_eV": 1.04, "the_same_with_no_atom_moved_eV": 1.16, "element_as": "tetragonal In (space group I4/mmm)", "change_of_net_moment_muB": null}, "structure": {"cell": {"a": 13.648, "b": 4.753, "c": 14.086, "beta": 108.67}, "sites": [["Ba", "2e", 0.0254, 0.25, 0.3881], ["Ba", "2e", 0.1079, 0.25, 0.9453], ["Ba", "2e", 0.3746, 0.25, 0.5338], ["Ba", "2e", 0.5758, 0.25, 0.9075], ["Ba", "2e", 0.7043, 0.25, 0.2452], ["Ba", "2e", 0.7741, 0.25, 0.7342], ["Au", "2e", 0.0554, 0.25, 0.1637], ["Au", "2e", 0.3401, 0.25, 0.9209], ["Au", "2e", 0.8163, 0.25, 0.4991], ["In", "2e", 0.4479, 0.25, 0.2961]], "relaxed_in": "r²SCAN", "starting_structure": "a calculated one from the Alexandria database"}, "ground_state": {"method": "r²SCAN", "program": "dft", "energy_above_hull_meV_per_atom": 39, "magnetic_order": "none"}, "notes_on_the_results": {"notes": ["Relaxing moves the nearest atoms: 8 Ba by between 0.01 Å inwards and 0.35 Å outwards.", "A learned potential (PET-OMat) gave DFT its first guess, and found no other low minimum by pushing the atoms around this vacancy. From the undistorted crystal, DFT reached the same energy."]}, "run_times": {"this_property": ["The learned potential PET-OMat, relaxations of a supercell with a vacancy (59 atoms, 1 defect position): 29 s on 16 vCPUs (AMD EPYC).", "r²SCAN relaxation in a fixed cell, 3 runs (6 k-points): from 44 s (60 atoms, 6 steps) to 2.6 min (59 atoms, 7 steps) on 16 vCPUs, summing to 4.2 min.", "r²SCAN single point, 4 runs: from 43 s (59 atoms, 6 k-points) to 8.8 min (60 atoms, 60 k-points) on 16 vCPUs, summing to 13 min.", "r²SCAN single point (20 atoms, 18 k-points): 38 s on 4 vCPUs (Intel Xeon).", "Together these used 4.7 vCPU-hours.", "Its runs, timed or not, include those on the perfect crystal, but not any shared ones behind its element's energy."]}}